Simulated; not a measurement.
{"formula": "Tl3Sc2PaS6", "space_group": "C2/m", "property": "relaxed structure and formation energy", "method": {"name": "r²SCAN+rVV10", "program": "dft", "known_error": "On compounds of Pa to Cm in our tests, with or without rVV10, it missed over 50 measured formation enthalpies by 0.07 to 0.08 eV per atom and 147 volumes by 2.2% on average. Its competing phases and elements may have used any of our builds. Put on one zero, their energies agreed within 0.13 meV per atom in nine of ten, but about one magnetic run in fifty ended in another state."}, "notes": ["A learned potential took the relaxation's first steps, and DFT finished it. No distortion of lower symmetry was looked for, except any that an order of spins or orbitals brings, so the crystal may be unstable against one.", "The values with spin–orbit coupling rest on a further run, with no atom moved and the spins started along c. All the others leave it out. With Pa to Cm we haven't tested the coupling's effect on the formation energy against measurement, and it can differ much between functionals and between programs.", "The hull is built from a list of measured and predicted phases of these elements, in the same method. Most of those were relaxed by a learned potential and then loosely by DFT, which in a few left the potential's cell as it was.", "In our tests the cohesive energies of 22 transition metals missed by 0.4 eV per atom on average, and a compound carries its elements' errors in proportion.", "In our tests the cohesive energies of Th to Cm missed by up to 1 eV per atom.", "Without spin–orbit coupling, which lowers free atoms of Tl, Pb, Bi and Po, the cohesive energy is too high.", "The states at the Fermi level are averaged over about 0.1 eV.", "A label such as Tl1 counts that element's sites, in the structure's order.", "Our list of phases has no other structure of this formula, so none was compared.", "Few compounds of Pa have been made, so a missing competing phase is likelier than usual.", "A partly filled 5f shell has several states in r²SCAN, and a calculation can end in one that is up to 0.1 eV per atom above the lowest, with another gap and another ranking of the magnetic orders.", "The moments on protactinium are the spins alone, without the orbital moment, which opposes the spin and is usually as large or larger. The real moments on protactinium, and their order, may be quite different, or they may vanish.", "Protactinium has no stable isotope, so this crystal is radioactive.", "r²SCAN puts the filled 5f levels of protactinium too high and the empty ones too low, which can close a gap, and then makes its magnetic order unreliable.", "r²SCAN+rVV10 can give a metal moments that are too large, or that the real one lacks, and can choose the wrong order."], "caution": "Some of these results are doubtful; see the notes after them.", "values": {"formation_energy_eV_per_atom": -1.493, "energy_above_hull_meV_per_atom": 63, "cohesive_energy_eV_per_atom": 4.89, "band_gap_eV": 0.0, "states_at_fermi_level_per_eV_per_atom": 0.36, "unenhanced_sommerfeld_coefficient_mJ_per_K2_per_mol_of_atoms": 0.85, "density_g_per_cm3": 6.27, "volume_Å3_per_atom": 24.85, "magnetic_order": "ferromagnetic", "kind_of_order_is_decided_in_this_method": false, "net_moment_μB_per_formula_unit": 1.24, "formation_energy_with_spin_orbit_eV_per_atom": -1.465, "band_gap_with_spin_orbit_eV": 0.0, "states_at_fermi_level_with_spin_orbit_per_eV_per_atom": 0.64, "dimensions_of_bonding": 3, "is_polar": false, "nearest_neighbours_Å": {"Sc–S": 2.6, "Pa–S": 2.71, "Tl–S": 3.27}, "neighbours": {"Tl1": "6 S (2 at 3.28 and 4 at 3.36 Å)", "Tl2": "6 S (2 at 3.27, 2 at 3.36 and 2 at 3.37 Å) and 6 Tl (1 at 3.80, 2 at 3.81 and 3 at 3.82 Å)", "Sc": "6 S at 2.60 Å [ScS₆ octahedron, angles 86 to 92°]", "Pa": "6 S at 2.71 Å [PaS₆ octahedron, angles 86 to 94°]", "S1": "2 Sc at 2.60 Å, 1 Pa at 2.71 Å and 3 Tl (1 at 3.28 and 2 at 3.36 Å)", "S2": "2 Sc at 2.60 Å, 1 Pa at 2.71 Å and 3 Tl (1 at 3.27, 1 at 3.36 and 1 at 3.37 Å)"}, "shortest_distances_of_other_pairs_Å": {"Sc–Sc": 3.81, "Sc–Pa": 3.81}, "lowest_mixture_of_other_formulas": [{"formula": "TlScS2", "space_group": "P6_3/mmc", "share_of_atoms": 0.667, "formation_energy_eV_per_atom": -1.608, "structure_is_from": "the Materials Project"}, {"formula": "PaS2", "space_group": "P-62m", "share_of_atoms": 0.25, "formation_energy_eV_per_atom": -1.935, "structure_is_by_analogy": true}, {"formula": "Tl", "share_of_atoms": 0.083}], "energy_above_that_mixture_meV_per_atom": 63}, "structure": {"cell": {"a": 6.598, "b": 11.428, "c": 8.215, "beta": 105.7}, "sites": [["Tl", "2a", 0, 0, 0], ["Tl", "4g", 0, 0.3339, 0], ["Sc", "4h", 0, 0.1667, 0.5], ["Pa", "2d", 0, 0.5, 0.5], ["S", "4i", 0.2149, 0, 0.6832], ["S", "8j", 0.2352, 0.3267, 0.6836]], "relaxed_in": "r²SCAN+rVV10", "before_relaxation": {"source": "a calculated one from the Alexandria database", "space_group": "C2/m", "cell": {"a": 6.593, "b": 11.419, "c": 8.49, "beta": 105.03}, "sites": [["Tl", "2a", 0, 0, 0], ["Tl", "4g", 0, 0.3288, 0], ["Sc", "4h", 0, 0.1664, 0.5], ["Pa", "2d", 0, 0.5, 0.5], ["S", "4i", 0.2171, 0, 0.6762], ["S", "8j", 0.2296, 0.3291, 0.6757]]}}, "notes_on_the_results": {"notes": ["Through its 6 S, each Tl shares edges with 6 Tl, 4 Sc and 2 Pa, and corners with 4 Sc and 2 Pa. Through its 6 S, Sc shares edges with 6 Tl, 3 Sc and 3 Pa, and corners with 6 Tl. Through its 6 S, Pa shares edges with 6 Tl and 6 Sc, and corners with 6 Tl.", "The formation energy is relative to hcp Tl, hcp Sc (ferromagnetic in r²SCAN+rVV10, unlike the real metal; the moments lower that metal by about 40 meV per Sc atom), tetragonal Pa and orthorhombic S₈.", "The magnetic order is undecided, since the lowest states are too close to rank with confidence.", "Spin–orbit coupling's change in the states at the Fermi level is so large that it may come from a sharp peak in the density of states, and is then unreliable."]}, "run_times": {"relaxation_and_ground_state": ["The learned potential PET-MAD, first guess at the structure, which DFT may not use (12 atoms): 19 s on 4 vCPUs (AMD EPYC).", "r²SCAN+rVV10 single point (12 atoms, 30 k-points, spin-polarised): 67 s on 4 vCPUs (Intel Xeon).", "r²SCAN+rVV10 single point, 11 runs (light settings): from 8 s (12 atoms, 180 k-points) to 2.9 min (48 atoms, 48 k-points, spin-polarised) on 16 vCPUs, summing to 8.7 min.", "r²SCAN+rVV10 relaxation, 4 runs (spin-polarised): from 43 s (12 atoms, 144 k-points, 6 steps) to 91 s (12 atoms, 360 k-points, 4 steps) on 16 vCPUs (Intel Xeon), summing to 4.5 min.", "r²SCAN+rVV10 single point with band energies (12 atoms, 360 k-points, bands at 227 k-points, spin-polarised): 35 s on 16 vCPUs (AMD EPYC).", "r²SCAN+rVV10 single point with density of states (12 atoms, 63 k-points, 504-point k-mesh for the density of states, spin-polarised): 39 s on 16 vCPUs (AMD EPYC).", "r²SCAN+rVV10+SOC single point with density of states (12 atoms, 63 k-points, 504-point k-mesh for the density of states): 80 s on 16 vCPUs (Intel Xeon).", "Together these used 4.3 vCPU-hours."]}}